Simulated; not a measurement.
{"material": "amorphous Ta₇₀Ti₃₀ oxide", "nominal_atomic_percent": {"O": 70.15, "Ta": 20.9, "Ti": 8.96}, "how_its_cells_were_made": "The learned potential PET-MAD-S 1.6 cooled 6 melts of about 100 atoms (starting temperature 3900 to 4500 K) at 85 to 98 K/ps, with its pressure corrected to DFT's, to 45% of their starting temperature, and then to 300 K in a few ps. VASP, in r²SCAN+rVV10 without spin, then relaxed each glass's atoms and volume at 0 K. Springs kept the hot anions from pairing. So fast a quench leaves more disorder than a real glass has, and the composition may really crystallise or unmix.", "cell": "Number 4 of 6. One cell's values scatter about the glass's.", "atoms_in_the_cell": {"O": 73, "Ta": 22, "Ti": 9}, "structure": {"method": "A learned potential's quench, last relaxed in r²SCAN+rVV10 by our DFT code.", "cubic_cell_side_angstrom": 11.106, "positions_angstrom": {"O": [[2.14, 3.69, 0.63], [4.56, 1.21, 3.73], [4.94, 0.56, 0.74], [6.56, 8.34, 6.44], [0.96, 3.3, 5.7], [11.02, 2.27, 1.82], [7.64, 4.43, 9.86], [2.32, 10.8, 10.76], [11.11, 10.87, 8.63], [7.3, 0.27, 10.43], [3.21, 8.26, 6.5], [2.15, 9.51, 4.17], [8.54, 9.72, 1.88], [0.53, 8.49, 6.09], [3.03, 0.14, 5.5], [0.11, 4.2, 8.3], [0.13, 6.03, 5.89], [10.07, 6.26, 3.82], [0.35, 10.96, 5.93], [9.86, 3.29, 4.41], [4.73, 4.79, 1.37], [6.99, 2.14, 5.81], [3.7, 9.99, 2.42], [4.94, 10.23, 9.78], [9.45, 6.14, 9.19], [6.49, 5.71, 7.2], [0.92, 10.3, 2.02], [4.18, 7.18, 2.55], [5.44, 10.9, 6.87], [1.88, 1.83, 7.6], [7.96, 7.85, 3.88], [1.27, 1.19, 4.0], [9.55, 0.88, 3.72], [4.83, 4.15, 3.93], [2.53, 10.42, 7.73], [2.95, 6.04, 10.81], [10.29, 11.01, 0.5], [9.13, 7.35, 1.38], [7.13, 5.47, 3.97], [2.33, 6.9, 4.2], [10.3, 8.89, 3.55], [8.13, 11.0, 7.52], [7.12, 2.57, 3.31], [0.99, 7.75, 1.96], [5.91, 9.04, 0.94], [0.38, 5.87, 0.47], [0.86, 1.7, 10.34], [2.76, 5.14, 6.69], [3.8, 1.17, 8.95], [4.97, 2.76, 10.69], [9.77, 1.39, 6.6], [6.72, 7.14, 10.14], [2.57, 1.26, 1.91], [8.46, 1.91, 1.05], [9.08, 9.5, 5.63], [9.8, 8.76, 7.84], [6.81, 6.5, 1.71], [2.94, 8.48, 0.63], [9.09, 2.06, 9.27], [11.07, 8.6, 11.0], [4.41, 2.44, 6.17], [9.17, 4.39, 2.17], [5.05, 6.56, 4.91], [2.76, 3.81, 9.17], [6.45, 1.89, 8.51], [10.27, 3.78, 10.87], [8.69, 8.8, 10.35], [0.94, 7.38, 9.22], [8.74, 6.79, 6.15], [6.97, 10.47, 4.53], [4.95, 5.16, 9.48], [0.94, 4.63, 3.0], [8.66, 3.76, 7.45]], "Ta": [[1.02, 0.86, 0.99], [2.62, 8.33, 2.72], [1.69, 0.48, 9.11], [8.51, 6.08, 2.73], [3.34, 6.64, 5.7], [8.89, 2.43, 2.79], [8.01, 2.0, 7.37], [10.46, 9.25, 1.61], [10.13, 7.86, 9.36], [4.3, 9.96, 0.41], [1.74, 3.75, 7.62], [3.92, 0.83, 7.02], [1.57, 7.22, 11.02], [3.84, 4.26, 10.76], [5.53, 1.05, 10.0], [0.45, 4.11, 1.17], [7.43, 8.08, 0.45], [0.1, 4.63, 4.66], [9.44, 4.13, 9.24], [5.54, 2.53, 4.52], [5.33, 5.73, 2.84], [10.14, 7.69, 5.27]], "Ti": [[8.9, 0.91, 10.73], [7.0, 10.05, 6.3], [10.96, 1.47, 4.99], [1.92, 9.67, 6.07], [2.9, 0.29, 3.51], [10.02, 10.6, 7.1], [6.95, 6.68, 5.78], [8.38, 9.62, 3.76], [6.57, 5.64, 9.07]]}}, "density": {"method": "The volume that VASP's r²SCAN+rVV10 gave after the learned potential's quench.", "known_error": "It was 4% from the measured density (root mean square) in 45 oxide glasses and dense films.", "g_per_cm3": 6.76}, "thermal_conductivity": {"method": "Calculated by the harmonic theory of Allen and Feldman, in r²SCAN+rVV10 without spin, by our plane-wave PAW DFT code. That relaxed the cell's atoms again at its volume, to 0.003 eV/Å, and found its force constants by perturbation theory, at 500 eV and Γ. They were interpolated to 4×4×4 wavevectors, with the long-ranged forces of the Born charges. A mode's diffusivity sums its couplings to the others by the heat flux, and we gave that sum's delta function a Gaussian's standard deviation of 1.1 meV, which is four spacings of the lower half of the modes. The modes have Bose–Einstein statistics, and the structure is frozen at every temperature. Anharmonicity, the long free paths of sound waves, any electrons' heat and a film's interfaces are left out.", "known_error": "It usually reads low, and it failed its check on films. For about 55 bulk oxide glasses at room temperature, it gave a median 0.8 of the measured value, and 0.65 to 1.1 for eight in ten. About a quarter of those were measured as diffusivities, which we multiplied by our own heat capacities. For 19 oxide and nitride films the median was 0.8 too, but that range was 0.5 to 1.6, and it predicted the changes between one laboratory's films no better than assuming none. In–Zn and In–Ga–Zn oxides read 0.45 to 0.75, and no oxide of Hf or Zr could be checked. Other temperatures are nearly unchecked, and the cold values can be much lower still, as Si₃N₄'s was at 100 K.", "at_300_k_w_per_m_k": 0.713, "along_x_y_and_z_at_300_k_w_per_m_k": [0.731, 0.668, 0.739], "by_temperature_w_per_m_k": {"100 K": 0.352, "150 K": 0.488, "200 K": 0.587, "250 K": 0.659, "300 K": 0.713, "400 K": 0.784, "500 K": 0.825, "600 K": 0.851}}, "dielectric_response": {"method": "Perturbation theory in r²SCAN+rVV10 by our DFT code, on a shifted 2×2×2 mesh, with the ions' part from the harmonic modes at Γ. One soft mode can dominate that part in a cell.", "known_error": "These weren't themselves checked against measurements. In 356 oxide cells both constants were a median 2% above those of a method in VASP, whose static constant erred by about 25% against measured oxides. That one was 1.6 to 1.8 times too high for five of nine films with much La or Zr, and only 0.4 to 0.6 of the four highest measured constants, those of Nb₂O₅, SrTa₂O₆, LaLuO₃ and a bismuth borate.", "electronic_dielectric_constant": 4.61, "static_dielectric_constant": 20.4, "mean_born_charges_e": {"O": -2.54, "Ta": 6.31, "Ti": 5.14}}, "run_times": ["r²SCAN+rVV10 relaxation, perturbation theory with a field and Allen–Feldman sums in our DFT code (104 atoms): 650 s on 16 vCPUs (AMD EPYC)."]}